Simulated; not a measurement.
{"formula": "Cs2Ba3(P2O7)2", "space_group": "P2_12_12_1", "property": "a calculation that gave no result", "of": "a U for most anions' p and metals' d shells, and the gap", "method": {"name": "ACBN0, starting from the crystal as relaxed in r²SCAN", "program": "Octopus 16.4", "in_general": "ACBN0 gives most anions' p shells and most metals' filled or filling d shells a U, from their Hartree–Fock energy, self-consistently in PBEsol without spin–orbit coupling. Its orbitals aren't orthogonalised, which can change gaps by 1 eV. A magnet starts from its ground state's order, and its orbitals' states aren't searched. On 67 crystals, four magnetic, our tests missed measured gaps by 0.5 eV on average, and by up to 2.4. Our own scripts read the gaps from them."}, "notes": ["Its times may leave out other runs that it had begun."], "structure": {"cell": {"a": 9.017, "b": 9.641, "c": 18.807}, "sites": [["Cs", "4a", 0.0825, 0.1936, 0.127], ["Cs", "4a", 0.2288, 0.6663, 0.8285], ["Ba", "4a", 0.0644, 0.0309, 0.508], ["Ba", "4a", 0.0842, 0.1464, 0.8854], ["Ba", "4a", 0.2501, 0.6671, 0.1631], ["P", "4a", 0.0197, 0.8731, 0.0109], ["P", "4a", 0.1058, 0.9564, 0.714], ["P", "4a", 0.1195, 0.9558, 0.2951], ["P", "4a", 0.2153, 0.5902, 0.4936], ["O", "4a", 0.0034, 0.4832, 0.7254], ["O", "4a", 0.0318, 0.3076, 0.5585], ["O", "4a", 0.0361, 0.4877, 0.2299], ["O", "4a", 0.0463, 0.7649, 0.0681], ["O", "4a", 0.0886, 0.8145, 0.6809], ["O", "4a", 0.1139, 0.0735, 0.6598], ["O", "4a", 0.1162, 0.7156, 0.5045], ["O", "4a", 0.1173, 0.4655, 0.458], ["O", "4a", 0.1475, 0.9936, 0.3728], ["O", "4a", 0.1451, 0.9767, 0.0012], ["O", "4a", 0.1661, 0.3898, 0.9369], ["O", "4a", 0.1761, 0.8095, 0.2803], ["O", "4a", 0.2202, 0.4657, 0.0626], ["O", "4a", 0.2284, 0.0584, 0.2499]], "relaxed_in": "r²SCAN", "starting_structure": "a measured one from the Crystallography Open Database"}, "notes_on_the_results": {"notes": ["It was stopped before it finished."]}, "run_times": {"this_calculation": ["Octopus, PBEsol ACBN0 self-consistent DFT+U ground state, unfinished (92 atoms, 2×2×2 k-mesh, 54×58×112 real-space grid): 91 min on 60 vCPUs (Intel Xeon)."]}}